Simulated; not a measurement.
{"formula": "C6H7BrN2O3Pb", "space_group": "P2_1/c", "property": "surface energy and band edges", "of": {"face": "(1 0 0)", "termination": "Br, with H at 0.20 Å beneath it as cut"}, "method": {"name": "r²SCAN+rVV10 on a slab, with HSE06 for the band edges that are marked so", "program": "dft", "known_error": "In our tests on ten faces, ionisation energies were on average 0.4 eV off in HSE06 and 0.8 in r²SCAN, and up to 1.1 and 1.7 too low (MgO), and seven faces' affinities 0.3 and 0.4 eV off on average, and up to 0.9 and 1.2; the surface energy is untested."}, "notes": ["Layers, chains or molecules can stay where the learned potential left them, with forces under the limit, so the outer atoms' moves are unsure.", "The cut parts a slightly buckled plane of atoms, and a face that ends in the whole plane can have very different values.", "The cut breaks 3.2 Pb–Br (3.05 Å) bonds per nm², for the two new faces together.", "The slab is bare and stoichiometric. A learned potential (PET-OMat) chose its cut and starting positions, from which r²SCAN+rVV10 relaxed it, with its middle held. A reconstruction may have been missed.", "The remaining notes are on the crystal's structure and ground state.", "The gap in r²SCAN+rVV10 is typically 20 to 30% too narrow, by our tests."], "caution": "The crystal's structure or ground state is in some doubt; see the notes after the results.", "structure": {"cell": {"a": 7.499, "b": 6.69, "c": 18.807, "beta": 96.97}, "sites": [["Pb", "4e", 0.2022, 0.2328, 0.2174], ["C", "4e", 0.038, 0.0861, 0.8611], ["C", "4e", 0.132, 0.2306, 0.393], ["C", "4e", 0.1467, 0.1944, 0.4662], ["C", "4e", 0.2732, 0.5665, 0.877], ["C", "4e", 0.2844, 0.6065, 0.9505], ["C", "4e", 0.3624, 0.7054, 0.4829], ["O", "4e", 0.0187, 0.0704, 0.7929], ["O", "4e", 0.0185, 0.039, 0.0981], ["O", "4e", 0.2337, 0.5459, 0.1387], ["N", "4e", 0.1979, 0.1002, 0.3492], ["N", "4e", 0.2223, 0.0276, 0.4943], ["H", "4e", 0.0954, 0.1992, 1.0023], ["H", "4e", 0.237, -0.0262, 0.5867], ["H", "4e", 0.2574, 0.6191, 0.5047], ["H", "4e", 0.3263, 0.6711, 0.8406], ["H", "4e", 0.3149, 0.6554, 0.1542], ["H", "4e", 0.4208, 0.6147, 0.4436], ["H", "4e", 0.4647, 0.7384, 0.5279], ["Br", "4e", 0.491, 0.5616, 0.6885]], "relaxed_in": "r²SCAN+rVV10", "starting_structure": "a measured one from the Crystallography Open Database", "slab": {"atoms": 240, "thickness_A": 22.3, "surface_cell": {"a": 6.69, "b": 18.81, "gamma": 90.0}}}, "values": {"surface_energy_J_per_m2": 0.21, "ionisation_energy_eV": 6.41, "electron_affinity_eV": 4.21, "ionisation_energy_hse06_eV": 6.84, "electron_affinity_hse06_eV": 3.78, "gap_at_face_eV": 2.2, "tensile_surface_stress_averaged_over_directions_N_per_m": 0.1, "outer_atoms_move_out_from_slab_middle_A": {"Br": -0.14}}, "ground_state": {"method": "r²SCAN+rVV10", "program": "dft", "energy_above_hull_meV_per_atom": 172, "magnetic_order": "none"}, "notes_on_the_results": {"notes": ["The values leave out spin–orbit coupling, which takes the crystal's gap from 2.20 to 2.16 eV, and can move both band edges.", "The remaining notes are on the crystal's structure and ground state.", "The crystal's relaxation moved far from the starting structure."]}, "run_times": {"this_property": ["The learned potential PET-OMat, first guess at the structure, which DFT may not use (80 atoms): 21 s on 4 vCPUs (Intel Xeon).", "The learned potential PET-OMat, screening and relaxations of candidate slabs, 5 runs: from 8 s (at most 128 atoms) to 32 min (at most 200 atoms, 7 faces) on 16 vCPUs (AMD EPYC), summing to 51 min.", "r²SCAN+rVV10 relaxation in a fixed cell, 5 runs (cell with vacuum): from 58 s (80 atoms, 9 k-points, 14 steps) to 3.6 min (160 atoms, 9 k-points, 8 steps) on 16 vCPUs, summing to 11 min.", "r²SCAN+rVV10 single point, 10 runs: from 8 s (80 atoms, 18 k-points) to 73 s (160 atoms, 9 k-points, cell with vacuum) on 16 vCPUs, summing to 5.8 min.", "r²SCAN+rVV10 single point with band energies, 4 runs: from 11 s (80 atoms, 9 k-points, bands at 1 k-point) to 2.5 min (240 atoms, 6 k-points, bands at 10 k-points, cell with vacuum) on 16 vCPUs, summing to 4.1 min.", "HSE06 single point with band energies (80 atoms, 9 k-points, bands at 1 k-point): 52 s on 32 vCPUs (AMD EPYC).", "HSE06 single point, 2 runs (cell with vacuum): 62 s (80 atoms, 4 k-points) and 1.9 min (160 atoms, 2 k-points) on 16 vCPUs.", "Together these used 20 vCPU-hours.", "These runs were for 3 cuts of its faces together."]}}